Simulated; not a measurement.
{"formula": "NaLi2NpBr6", "space_group": "R3", "property": "orbital make-up of the electronic states", "method": {"name": "r²SCAN+U (U = 1 eV on Np), with Löwdin's projections of the states", "program": "dft", "known_error": "We haven't tested it with a U on an f shell, and without a U another choice of orbitals often changes a share by 10 to 60% of itself, and typically moves a centre by 0.1 eV, or by 0.3 for an early metal's d and 0.7 for a metal's p."}, "notes": ["The DFT code projects the states on free atoms' orbitals, made orthogonal by Löwdin's method, and our own script averages over energy, so counts and shares are approximate.", "A shell's centre is the mean energy of the middle 80% of its filled states, over all its element's atoms, and its marks are the means around their 10% and 90% points. Its count includes its share of the bonds, so a formally empty shell has one too.", "Energies are from the valence-band top, and states are counted down to −12 eV, or −17 for Np 6d and Br 4p. A shell may have gaps between its marks, so its centre is a mean and needn't be a level. Weight in a distant band can pull a mark far out, and the centre too.", "The U lowers the filled states of the shell that it acts on and raises the empty ones, so these figures depend on its size.", "In reality the 5f states of Np are much changed by spin–orbit coupling and by correlation, which are left out, so their figures are only a rough guide.", "The shares of the highest filled and the lowest empty state are means over any states that are degenerate with them. Those within 0.3 eV can differ, since a flatter band nearby can outweigh that state.", "The rest of the states lies in shells that aren't named, such as most elements' outer s, or in no orbital, as between the atoms. Most metals' empty p shells aren't projected on, so their neighbours' counts and shares take in part of that weight.", "The d shell of Np is wide enough to take in part of the neighbours' states, so its weight in the filled states can be too high.", "These states are calculated without spin–orbit coupling, which would split Br 4p.", "The remaining notes are on the crystal's structure and ground state.", "The ground state's moments on neptunium are the spins alone, without the orbital moments that spin–orbit coupling brings. The real moments on neptunium, and their order, may be quite different, or they may vanish.", "With spin–orbit coupling a gap in r²SCAN+U is usually too narrow, so it needn't be nearer the real one than the gap without.", "r²SCAN+U can choose the wrong magnetic order, or give one to a crystal that really has none."], "caution": "The crystal's structure or ground state is in some doubt; see the notes after the results.", "structure": {"cell": {"a": 7.163, "c": 19.322}, "sites": [["Na", "3a", 0, 0, 0], ["Li", "3a", 0, 0, 0.199], ["Li", "3a", 0, 0, 0.7018], ["Np", "3a", 0, 0, 0.505], ["Br", "9b", 0.0341, 0.3419, 0.7712], ["Br", "9b", 0.0409, 0.7005, 0.2701]], "relaxed_in": "r²SCAN+U (U = 1 eV on Np)", "starting_structure": "a calculated one from the Alexandria database"}, "values": {"filled_shells": {"Np 6d": {"electrons_per_atom": 1.7, "centre_eV": null, "lower_mark_eV": null, "upper_mark_eV": -2.1}, "Np 5f": {"electrons_per_atom": 4.2, "centre_eV": -0.35, "lower_mark_eV": -1.9, "upper_mark_eV": 0.0}, "Br 4p": {"electrons_per_atom": 5.5, "centre_eV": -2.38, "lower_mark_eV": -3.5, "upper_mark_eV": -1.5}}, "shares_within_0.3_eV_of_the_valence_band_top_percent": {"Np 5f": 83, "Br 4p": 16, "the rest": 1}, "shares_within_0.3_eV_of_the_conduction_band_bottom_percent": {"Np 5f": 96, "Br 4p": 2, "the rest": 1}, "shares_of_the_highest_filled_state_percent": {"Np 5f": 73, "Br 4p": 26, "the rest": 1}, "shares_of_the_lowest_empty_state_percent": {"Np 5f": 97, "Br 4p": 1, "the rest": 1}, "other_spins_edge_below_the_valence_band_top_eV": 1.34, "other_spins_edge_above_the_conduction_band_bottom_eV": 0.85, "top_and_bottom_have_opposite_spins": false}, "ground_state": {"method": "r²SCAN+U", "program": "dft", "energy_above_hull_meV_per_atom": 38, "magnetic_order": "ferromagnetic", "kind_of_order_is_decided_in_this_method": false}, "notes_on_the_results": {"notes": ["Part of Np 6d lies far down, among the s bands, which pull its lower mark down to −14.5 eV, and can pull its centre too, which comes out at −4.47 eV, so neither is given as a value.", "The remaining notes are on the crystal's structure and ground state.", "The magnetic order is undecided, since the lowest states are too close to rank with confidence. The spins lie 7.2 Å or more apart and hardly couple, so they would be paramagnetic at all but the lowest temperatures.", "The electrons with a U may settle in several states, and this is the lowest that a search found in this cell."]}, "run_times": {"this_property": ["r²SCAN+U single point with density of states (10 atoms, 5×5×5 k-mesh, 10×10×10 k-mesh for the density of states, spin-polarised): 70 s on 16 vCPUs (Intel Xeon)."]}}